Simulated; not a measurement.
{"formula": "Cs2NiH4F10", "space_group": "P2_1/c", "property": "magnetic ground state among collinear orders", "method": {"name": "r²SCAN+U (U = 2.4 eV on Ni)", "program": "dft", "known_error": "On oxides and halides with a U in our tests, it told rightly whether a magnet has a net moment or is an antiferromagnet in 158 of 184, missed measured ordered moments by 0.3 μB on average, and gave an order to 10 of 11 that really have none. Its competing phases and elements may have used any of our builds. Put on one zero, their energies agreed within 0.13 meV per atom in nine of ten, but about one magnetic run in fifty ended in another state."}, "notes": ["In a compound of low-spin Fe, Co or Ni without moments, the gap in r²SCAN+U can be too wide as well as too narrow."], "caution": "Some of these results are doubtful; see the notes after them.", "values": {"magnetic_order": "none", "kind_of_order_is_decided_in_this_method": true, "net_moment_μB_per_formula_unit": 0.0}, "structure": {"cell": {"a": 7.649, "b": 6.699, "c": 10.389, "beta": 114.45}, "sites": [["Cs", "4e", 0.3686, 0.226, 0.8433], ["Ni", "2a", 0, 0, 0], ["H", "4e", 0.1587, 0.6223, 0.9935], ["H", "4e", 0.2313, 0.7082, 0.7534], ["F", "4e", 0.0181, 0.7187, 0.409], ["F", "4e", 0.0319, 0.6461, 0.6516], ["F", "4e", 0.2526, 0.03, 0.067], ["F", "4e", 0.2527, 0.5224, 0.0428], ["F", "4e", 0.3581, 0.7581, 0.3216]], "relaxed_in": "r²SCAN+U (U = 2.4 eV on Ni)", "starting_structure": "a guess, made by putting other elements into another crystal's structure, and relaxing or resizing it with learned potentials"}, "ground_state": {"method": "r²SCAN+U", "program": "dft", "energy_above_hull_meV_per_atom": 0}, "notes_on_the_results": {"notes": ["The crystal's relaxation moved far from the starting structure.", "No lower state came from starting with parallel spins.", "A run that starts from free atoms' orbitals, with high parallel spins, ends instead in another insulating state with moments of 1.5 μB. That lies 77 meV per atom above the lowest state that a search of the orbitals finds, with both on a starting guess that a learned potential had relaxed and DFT hadn't."]}}